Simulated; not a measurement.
{"molecule": "FeCp2", "what": "How bis(cyclopentadienyl)iron ionises, takes up an electron and breaks into ions, in the gas", "formula": "C10H10Fe", "ligands": {"Cp": "cyclopentadienyl"}, "about": "Each species is calculated as one molecule in vacuum, in its lowest form found. Molecules are chosen to fill series, and some have never been made.", "series": ["The ions of MCp2, in the gas", "The ions of FeCpX, in the gas", "The ions of FeX2, in the gas", "The ions of FeCp₂₋ₙHₙ, in the gas", "The ions of FeCp₂₋ₙClₙ, in the gas", "The ions of FeCp₂₋ₙ(OH)ₙ, in the gas", "Ions by the loss of Cp from MCp2, in the gas", "Ions by the loss of Cp from FeCpX, in the gas", "Ions by the loss of X from FeCpX, in the gas", "Ions by the loss of X from FeX2, in the gas"], "method": {"program": "PySCF 2.15.1, with density fitting. Our own code converges most of its orbitals, by direct minimisation, moves the atoms, and does some of its sums in a faster order.", "structures": "Relaxed in ωB97X-D3(BJ) and def2-TZVP (def2-SVP on C and H past 12 atoms), with core potentials beyond Kr, and with diffuse s and p functions for an anion. Differences of its forces gave the harmonic vibrations. Hirshfeld's charges and spins rest on spherical, spin-restricted Hartree–Fock atoms in their ground configurations, with fractional fillings.", "search": "A neutral's shapes, conformers and spins were searched with the learned potential OrbMol-v2, and then with DFT. Each ion was relaxed in its likely spins, first in def2-SVP, from the neutral's structure, from forms that the potential proposed and, with up to 8 atoms, from stretched and bent ones. It's the lowest form that any start reached, even if its bonds changed. Other isomers weren't searched for, and may lie lower.", "energies": "Differences of single points on those structures, with all electrons and scalar relativity (X2C), in x2c-TZVPPall with diffuse s, p and d functions (on H, x2c-TZVPall with a diffuse s). Each electronic state is the lowest found in ωB97X-D3(BJ), and the other methods start from it. Open shells are unrestricted, and so is a singlet where that was found to lower it. The main method is ωB97M-V, whose VV10 term is added after convergence, and B2GP-PLYP is a double hybrid. Each species has the spin that is lowest in ωB97M-V, unless all three other functionals put another lower. PBE0, and r²SCAN more so, tend to spread a hole or an extra electron too widely, which makes such ions too stable. An anion counts only if it holds its electron, in ωB97M-V and at its own structure, since the energy of one that doesn't depends on the basis.", "CCSD(T)": "On BHandHLYP's determinant of the same state, in x2c-QZVPPall with diffuse s to f functions (on H, x2c-TZVPPall with diffuse s and p). The empty orbitals are cut to the natural ones with fillings over about 10⁻⁴, and MP2 adds the rest. The valence is correlated, with the outer core of groups 1 to 12 and the filled d shell of groups 13 and 14. It isn't extrapolated to a complete basis.", "shared_terms": "Every method's value includes the same spin–orbit shift, from two-component X2C with Boettger's screening, in a split-valence basis, with 30% exact and 70% non-collinear Slater exchange, whose spin part is scaled where a transition metal's spin would otherwise change. In tests that scaling itself lowered a state by up to 0.14 eV (2% of an ionisation energy), and which states had it isn't recorded. The shift can also miss much of a degenerate level's lowering, which matters most in small radicals of heavy metals. Adiabatic values and thresholds are for 0 K, with the same unscaled zero-point energies. Vertical ones have none. An affinity is positive where the anion lies below the neutral.", "neutrals_whose_search_was_refined_in_PBE0-D3(BJ)_in_dft": ["FeCp2", "FeCp", "Cp"]}, "checks_against_measurements": ["On 24 measured vertical ionisation energies of transition metals' compounds (d⁰ and d¹⁰ halides and oxides, metallocenes and two carbonyls), ωB97M-V is off by a mean of 0.22 eV (2.3%), which passes the limit of 5% that was set beforehand, as do its trends. Its mean signed error is -0.7%, and its largest is 0.64 eV. Its differences between related molecules are 32% off, and 27 of the 30 that are clearly not zero have the right sign. The other methods' mean errors are PBE0-D3(BJ) 3.5% on 24, r²SCAN-D4 4.2% on 24, B2GP-PLYP-D3(BJ) 4.2% on 24, CCSD(T) 1.6% on 16.", "On 23 measured adiabatic ionisation energies of transition metals' compounds (small oxides, carbonyls, Cp compounds and three monofluorides), ωB97M-V is off by a mean of 0.22 eV (2.9%), which passes the limit of 5% that was set beforehand, as do its trends. Its mean signed error is -1.8%, and its largest is 0.68 eV. Its differences between related molecules are 16% off, and 37 of the 38 that are clearly not zero have the right sign. The other methods' mean errors are PBE0-D3(BJ) 2.4% on 23, r²SCAN-D4 2.7% on 23, B2GP-PLYP-D3(BJ) 7.1% on 23, CCSD(T) 1.7% on 14.", "On 36 measured adiabatic electron affinities of transition metals' compounds (mostly oxides and carbonyls, with only two halides), ωB97M-V is off by a mean of 0.20 eV (9.8%), which passes the limit of 12% that was set beforehand, as do its trends. It had no case like this one, so this counts as unchecked.", "On 14 measured vertical detachment energies (two thirds of them of metal halides' closed-shell anions), ωB97M-V is off by a mean of 0.13 eV (2.7%), but that is too few to judge. It gave no value for 1 more. Its mean signed error is -2.0%, and its largest is 0.22 eV. Its differences between related molecules are 17% off, and 5 of the 5 that are clearly not zero have the right sign. The other methods' mean errors are PBE0-D3(BJ) 11.1% on 14, r²SCAN-D4 15.0% on 14, B2GP-PLYP-D3(BJ) 5.4% on 14, CCSD(T) 1.2% on 14.", "On 16 measured thresholds of dissociative ionisation (of halomethanes, three hydrides and three carbonyls), ωB97M-V is off by a mean of 0.25 eV (2.1%), which passes the limit of 3% that was set beforehand, as do its trends. It had no case like this one, so this counts as unchecked.", "Vertical affinities and the other thresholds have no check of their own."], "check_of_the_search": "120 of these molecules, of up to 25 atoms, were drawn at random and calculated again from other starts, with twice the search. Of 63 main-group ones, 59 kept their ionisation energies and adiabatic affinity within 0.05 eV (about 0.5% of an ionisation energy), and in 1 a value changed by over 0.2 eV or only one search found the ion. Of 57 with a transition metal, 54 kept their ionisation energies and adiabatic affinity within 0.05 eV (about 0.5% of an ionisation energy), and in none a value changed by over 0.2 eV or only one search found the ion.", "check_in_a_second_code": "Psi4 1.11 repeated ωB97M-V's single points for 56 small molecules drawn at random, from its own first guess and with no search for the electronic state. Of 99 adiabatic ionisation energies and affinities, 88 agree within 0.02 eV (about 0.2% of an ionisation energy, or 1% of an affinity), and 9 differ by over 0.1 eV. In 8 of those Psi4's total energies are the higher, as they would be if it stopped in a higher state. The median difference is 0.3 meV. ", "doubts": ["Some of these results are doubtful; see the notes after them."], "ionisation": {"vertical_ionisation_energy": {"eV": {"ωB97M-V": 6.55, "PBE0-D3(BJ)": 6.46, "r²SCAN-D4": 6.6, "B2GP-PLYP-D3(BJ)": 6.52}, "agreement": "They agree on its sign, and span 0.14 eV (2% of ωB97M-V's).", "no_value": {"CCSD(T)": "Its run crashed, or ran out of time or memory."}, "of_which_eV": {"spin–orbit": 0.0}}, "adiabatic_ionisation_energy": {"eV": {"ωB97M-V": 6.44, "PBE0-D3(BJ)": 6.36, "r²SCAN-D4": 6.5, "B2GP-PLYP-D3(BJ)": 6.45}, "agreement": "They agree on its sign, and span 0.14 eV (2% of ωB97M-V's).", "no_value": {"CCSD(T)": "Its run crashed, or ran out of time or memory."}, "of_which_eV": {"zero-point": 0.0, "spin–orbit": 0.0}}, "the_ion's_relaxation_from_the_neutral's_structure_in_ωB97M-V_eV": -0.11, "the_orbital_that_is_emptied_in_ωB97M-V": {"percent_on": {"Fe 3d": 87, "C 2p": 12}, "rms_radius_Å": 1.1, "without_that_electron_it_is_a": "doublet"}}, "attachment": {"adiabatic_electron_affinity": {"eV": {"ωB97M-V": -0.01, "PBE0-D3(BJ)": 0.01, "r²SCAN-D4": -0.5, "B2GP-PLYP-D3(BJ)": -0.43}, "agreement": "They leave its sign open, as one is within 0.05 eV of zero, and span 0.51 eV.", "no_value": {"CCSD(T)": "Its run crashed, or ran out of time or memory."}, "of_which_eV": {"zero-point": 0.22, "spin–orbit": 0.0}}, "anion's_vertical_detachment_energy": {"eV": {"ωB97M-V": 0.77, "PBE0-D3(BJ)": 0.59, "r²SCAN-D4": 0.78, "B2GP-PLYP-D3(BJ)": 0.92}, "agreement": "They agree on its sign, and span 0.33 eV (43% of ωB97M-V's).", "no_value": {"CCSD(T)": "Its run crashed, or ran out of time or memory."}, "of_which_eV": {"spin–orbit": 0.0}}, "the_extra_electron's_orbital_in_the_relaxed_anion_in_ωB97M-V": {"percent_on": {"Fe 3d": 85, "Fe 4s": 11}, "rms_radius_Å": 1.1, "without_that_electron_it_is_a": "quintet"}, "notes": ["At the neutral's structure, FeCp2⁻ isn't bound in these calculations, so no vertical affinity is given.", "In ωB97M-V the anion lies above the neutral and a free electron, so it's at best metastable."]}, "breaking": {"a_threshold_is": "The least energy that an electron has to bring, for two parts at rest in their lowest forms. An ion can appear later than that, since no barrier or rate of breaking is calculated, and attachment happens only at the molecule's resonances, which aren't calculated either. A negative threshold means that the step gives out energy. To break a bond into neutrals or an ion pair, an electron usually has to excite the molecule first, which can take several eV more than the energy given. Only the breaks that are listed were calculated, and another, such as one within a ligand or the loss of H2 or HX, may need less.", "breaks": [{"parts": [{"species": "FeCp", "name": "(cyclopentadienyl)iron", "spins": {"FeCp": "sextet", "FeCp⁺": "quintet", "FeCp⁻": "quintet"}, "in_ωB97M-V_eV": {"adiabatic ionisation energy": 6.49, "adiabatic electron affinity": 0.87}}, {"species": "Cp", "name": "cyclopentadienyl radical", "spins": {"Cp": "doublet", "Cp⁺": "triplet", "Cp⁻": "singlet"}, "in_ωB97M-V_eV": {"adiabatic ionisation energy": 8.32, "adiabatic electron affinity": 1.78}}], "thresholds": [{"bond dissociation energy at 0 K": "FeCp2 → FeCp + Cp", "eV": {"ωB97M-V": 4.26, "PBE0-D3(BJ)": 3.86, "r²SCAN-D4": 4.57, "B2GP-PLYP-D3(BJ)": 4.75, "CCSD(T)": 4.97}, "agreement": "They agree on its sign, and span 1.11 eV (26% of ωB97M-V's).", "of_which_eV": {"zero-point": -0.27, "spin–orbit": 0.0}}, {"dissociative ionisation": "e⁻ + FeCp2 → FeCp⁺ + Cp + 2 e⁻", "eV": {"ωB97M-V": 10.75, "PBE0-D3(BJ)": 10.48, "r²SCAN-D4": 11.24, "B2GP-PLYP-D3(BJ)": 11.42, "CCSD(T)": 11.69}, "agreement": "They agree on its sign, and span 1.21 eV (11% of ωB97M-V's).", "of_which_eV": {"zero-point": -0.27, "spin–orbit": 0.0}, "dissociation_energy_of_FeCp2⁺_into_these_in_ωB97M-V_eV": 4.31}, {"dissociative ionisation": "e⁻ + FeCp2 → FeCp + Cp⁺ + 2 e⁻", "eV": {"ωB97M-V": 12.57, "PBE0-D3(BJ)": 12.1, "r²SCAN-D4": 12.76, "B2GP-PLYP-D3(BJ)": 12.93, "CCSD(T)": 13.36}, "agreement": "They agree on its sign, and span 1.26 eV (10% of ωB97M-V's).", "of_which_eV": {"zero-point": -0.19, "spin–orbit": 0.0}, "dissociation_energy_of_FeCp2⁺_into_these_in_ωB97M-V_eV": 6.13}, {"dissociative attachment": "e⁻ + FeCp2 → FeCp⁻ + Cp", "eV": {"ωB97M-V": 3.39, "PBE0-D3(BJ)": 3.22, "r²SCAN-D4": 3.75, "B2GP-PLYP-D3(BJ)": 4.1, "CCSD(T)": 4.19}, "agreement": "They agree on its sign, and span 0.97 eV (29% of ωB97M-V's).", "of_which_eV": {"zero-point": -0.32, "spin–orbit": 0.0}, "dissociation_energy_of_FeCp2⁻_into_these_in_ωB97M-V_eV": 3.38}, {"dissociative attachment": "e⁻ + FeCp2 → FeCp + Cp⁻", "eV": {"ωB97M-V": 2.47, "PBE0-D3(BJ)": 2.13, "r²SCAN-D4": 2.88, "B2GP-PLYP-D3(BJ)": 2.91, "CCSD(T)": 3.15}, "agreement": "They agree on its sign, and span 1.02 eV (41% of ωB97M-V's).", "of_which_eV": {"zero-point": -0.27, "spin–orbit": 0.0}, "dissociation_energy_of_FeCp2⁻_into_these_in_ωB97M-V_eV": 2.46}, {"ion pair": "e⁻ + FeCp2 → FeCp⁺ + Cp⁻ + e⁻", "eV": {"ωB97M-V": 8.97, "PBE0-D3(BJ)": 8.74, "r²SCAN-D4": 9.55, "B2GP-PLYP-D3(BJ)": 9.58, "CCSD(T)": 9.88}, "agreement": "They agree on its sign, and span 1.14 eV (13% of ωB97M-V's).", "of_which_eV": {"zero-point": -0.26, "spin–orbit": 0.0}}]}], "notes": ["In ωB97M-V the lowest dissociative ionisation here is e⁻ + FeCp2 → FeCp⁺ + Cp + 2 e⁻, at 10.75 eV. It's the lowest in the other methods too.", "In ωB97M-V the lowest dissociative attachment here is e⁻ + FeCp2 → FeCp + Cp⁻, at 2.47 eV. It's the lowest in the other methods too."]}, "structures": [{"species": "FeCp2", "spin": "singlet", "in_ωB97X-D3(BJ)": {"parts": [{"part": "Fe", "count": 1, "Hirshfeld_charge_e": 0.07}, {"part": "Cp", "count": 2, "distances_Å": {"Fe–C": [2.047, 2.047, 2.047, 2.047, 2.047]}, "Hirshfeld_charge_e": -0.03}], "angles_degrees": {"Cp–Fe–Cp": [180]}, "zero_point_energy_eV": 4.68, "atoms_Å": "Fe 0.000 0.000 0.000; C -1.226 1.058 -1.251; C -0.636 -0.040 -1.945; C 0.781 0.113 -1.889; C 1.067 1.306 -1.160; C -0.174 1.890 -0.766; H -2.292 1.215 -1.090; H -1.173 -0.869 -2.406; H 1.517 -0.578 -2.300; H 2.059 1.686 -0.918; H -0.295 2.794 -0.170; C 0.193 -1.888 0.766; C -1.059 -1.322 1.150; C -0.796 -0.126 1.882; C 0.618 0.047 1.951; C 1.230 -1.043 1.261; H 0.332 -2.790 0.169; H -2.044 -1.715 0.898; H -1.545 0.554 2.288; H 1.139 0.882 2.418; H 2.299 -1.185 1.109"}}, {"species": "FeCp2⁺", "spin": "doublet", "⟨S²⟩_in_ωB97M-V": 0.78, "spins_relaxed": ["doublet", "quartet"], "starts_relaxed": {"by the learned potential": 28, "by DFT": 3}, "in_ωB97X-D3(BJ)": {"parts": [{"part": "Fe", "count": 1, "Hirshfeld_charge_e": 0.24, "Hirshfeld_spin": 1.1}, {"part": "Cp", "count": 2, "distances_Å": {"Fe–C": [2.058, 2.072, 2.083, 2.108, 2.116]}, "Hirshfeld_charge_e": 0.38, "Hirshfeld_spin": -0.05}], "angles_degrees": {"Cp–Fe–Cp": [180]}, "zero_point_energy_eV": 4.682, "atoms_Å": "Fe 0.000 0.000 0.000; C -1.239 1.025 -1.284; C -0.580 -0.030 -1.989; C 0.823 0.213 -1.929; C 1.035 1.409 -1.192; C -0.234 1.913 -0.790; H -2.314 1.131 -1.143; H -1.062 -0.878 -2.475; H 1.603 -0.429 -2.341; H 2.004 1.839 -0.936; H -0.405 2.808 -0.190; C 1.243 -0.995 1.306; C 0.272 -1.910 0.798; C -1.017 -1.439 1.175; C -0.851 -0.234 1.911; C 0.545 0.046 1.994; H 2.324 -1.072 1.184; H 0.477 -2.801 0.204; H -1.969 -1.896 0.904; H -1.654 0.387 2.307; H 0.996 0.907 2.487"}}, {"species": "FeCp2⁻", "spin": "quartet", "⟨S²⟩_in_ωB97M-V": 3.8, "spins_relaxed": ["doublet", "quartet", "sextet"], "starts_relaxed": {"by the learned potential": 60, "by DFT": 6}, "in_ωB97X-D3(BJ)": {"parts": [{"part": "Fe", "count": 1, "Hirshfeld_charge_e": 0.11, "Hirshfeld_spin": 2.77}, {"part": "Cp", "count": 2, "distances_Å": {"Fe–C": [2.198, 2.32, 2.333, 2.53, 2.535]}, "Hirshfeld_charge_e": -0.56, "Hirshfeld_spin": 0.11}], "angles_degrees": {"Cp–Fe–Cp": [180]}, "zero_point_energy_eV": 4.462, "atoms_Å": "Fe 0.000 0.000 0.000; C -1.129 1.159 -1.488; C -0.522 0.124 -2.270; C 0.872 0.394 -2.348; C 1.138 1.578 -1.617; C -0.090 2.053 -1.076; H -2.199 1.293 -1.317; H -1.044 -0.702 -2.757; H 1.617 -0.232 -2.846; H 2.122 2.024 -1.455; H -0.222 2.967 -0.492; C 0.086 -2.052 1.077; C -1.139 -1.572 1.620; C -0.868 -0.389 2.351; C 0.527 -0.124 2.270; C 1.129 -1.160 1.487; H 0.215 -2.966 0.494; H -2.125 -2.014 1.459; H -1.610 0.238 2.852; H 1.052 0.702 2.756; H 2.198 -1.297 1.314"}}], "notes_on_the_results": {"doubts": ["ωB97M-V's vertical ionisation energy is 0.33 eV (5%) below the measured value that our check had for this molecule. Either may be at fault.", "ωB97M-V is 0.94 eV from CCSD(T) for e⁻ + FeCp2 → FeCp⁺ + Cp + 2 e⁻ (and over 0.35 eV for 5 more thresholds), so the main value is unsure.", "CCSD(T) is unsure, since its triples move it by 1.54 eV for e⁻ + FeCp2 → FeCp + Cp⁺ + 2 e⁻ (and over 0.6 eV for 5 more thresholds).", "The quartet of FeCp lies too close to its sextet to be sure of its spin."]}, "run_times": ["ωB97X-D3(BJ) relaxations of a neutral species, with its vibrations, and its single points in four functionals and with spin–orbit coupling, and its ions at that structure, its Hartree–Fock orbitals and its dipole in small fields, in PySCF (21 atoms): 964 s on 16 vCPUs (AMD EPYC).", "CCSD(T) in a quadruple-zeta basis, in PySCF (21 atoms): 3,541 s on 60 vCPUs (AMD EPYC).", "CCSD(T) in a quadruple-zeta basis, in PySCF, with no result as it ran out of memory, 4 runs: 1,023 to 11,169 s each on 60 vCPUs (AMD EPYC, Intel Xeon).", "CCSD(T) in a quadruple-zeta basis, in PySCF, with no result as it passed its time limit, 4 runs: 21,604 s each on 60 vCPUs (AMD EPYC, Intel Xeon).", "search over the ions' shapes, conformers and spins, with the learned potential OrbMol-v2, 3 runs (10 to 21 atoms): 28 to 177 s each on 4 vCPUs (AMD EPYC, Intel Xeon).", "ωB97X-D3(BJ) relaxations of a cation, with its vibrations, and its single points in four functionals and with spin–orbit coupling, in PySCF (21 atoms): 2,151 s on 16 vCPUs (AMD EPYC).", "ωB97X-D3(BJ) relaxations of an anion, with its vibrations, and its single points in four functionals and with spin–orbit coupling, in PySCF (21 atoms): 2,782 s on 16 vCPUs (AMD EPYC).", "ωB97X-D3(BJ) relaxations of a neutral species, with its vibrations, and its single points in four functionals and with spin–orbit coupling, and its ions at that structure, its Hartree–Fock orbitals and its dipole in small fields, in PySCF (11 atoms): 1,977 s on 8 vCPUs (AMD EPYC).", "CCSD(T) in a quadruple-zeta basis, in PySCF, 6 runs (11 atoms): 1,417 to 2,876 s each on 16 vCPUs (AMD EPYC, Intel Xeon).", "ωB97X-D3(BJ) relaxations of a cation, with its vibrations, and its single points in four functionals and with spin–orbit coupling, in PySCF (11 atoms): 1,754 s on 8 vCPUs (AMD EPYC).", "ωB97X-D3(BJ) relaxations of an anion, with its vibrations, and its single points in four functionals and with spin–orbit coupling, in PySCF (11 atoms): 2,781 s on 8 vCPUs (AMD EPYC).", "ωB97X-D3(BJ) relaxations of a neutral species, with its vibrations, and its single points in four functionals and with spin–orbit coupling, and its ions at that structure, its Hartree–Fock orbitals and its dipole in small fields, in PySCF (10 atoms): 519 s on 4 vCPUs (AMD EPYC).", "CCSD(T) in a quadruple-zeta basis, in PySCF, 3 runs (10 atoms): 145 to 487 s each on 8 vCPUs (AMD EPYC, Intel Xeon).", "ωB97X-D3(BJ) relaxations of a cation, with its vibrations, and its single points in four functionals and with spin–orbit coupling, in PySCF (10 atoms): 537 s on 4 vCPUs (AMD EPYC).", "ωB97X-D3(BJ) relaxations of an anion, with its vibrations, and its single points in four functionals and with spin–orbit coupling, in PySCF (10 atoms): 441 s on 4 vCPUs (AMD EPYC)."]}